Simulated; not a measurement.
{"formula": "CaIr12B6", "space_group": "R-3m", "property": "plasma frequency and Fermi velocity", "method": {"name": "r²SCAN", "program": "The DFT code and BoltzTraP2 26.3.1", "known_error": "In our tests on 28 metals, its plasma frequencies missed the measured ones by 13% in the median and were mostly too high, most of all in the magnets Fe and FeSn, at 1.7 and 2.6 times the measured."}, "notes": ["BoltzTraP2 interpolated the bands from 781 irreducible k-points. The sums over the Fermi surface are at 300 K, without spin–orbit coupling. The plasma frequency is Drude's, unscreened. All electrons are taken to have one mean free path λ, which isn't calculated. Correlations that make electrons heavier are left out."], "structure": {"cell": {"a": 10.211, "c": 8.154}, "sites": [["Ca", "3a", 0, 0, 0], ["Ir", "18g", 0.3648, 0, 0.5], ["Ir", "18h", 0.0878, 0.9122, 0.3598], ["B", "18h", 0.1459, 0.8541, 0.6247]], "relaxed_in": "r²SCAN", "starting_structure": "a calculated one from the Alexandria database"}, "values": {"plasma_frequency_eV": 2.83, "rms_fermi_velocity_1e5_m_per_s": 2.46, "resistivity_times_mean_free_path_1e-16_ohm_m2": 16.5, "lowest_plasma_frequency_eV": 2.72, "highest_plasma_frequency_eV": 3.05, "resistivity_times_mean_free_path_along_best_axis_1e-16_ohm_m2": 16.4, "resistivity_times_mean_free_path_along_worst_axis_1e-16_ohm_m2": 16.8}, "ground_state": {"method": "r²SCAN", "program": "dft", "energy_above_hull_meV_per_atom": 77, "magnetic_order": "none"}, "notes_on_the_results": {"notes": ["The plasma frequency is 2.72 eV in the ab plane and 3.05 along c, with a root mean square of 2.83. On their own k-mesh, these sums have 0.66 states per eV and atom at the Fermi level.", "The resistivity times λ is 16.4 × 10⁻¹⁶ Ω m² in the ab plane and 16.8 along c, with a harmonic mean of 16.5."]}, "run_times": {"this_property": ["r²SCAN single point with band energies, 7 runs (19 atoms, 176 k-points): from 16 s (bands at 44 k-points) to 57 s (bands at 781 k-points) on 16 vCPUs, summing to 3.7 min.", "BoltzTraP2, band interpolation and Boltzmann transport, 4 runs (19 atoms, 11 bands): from 3 s (288 irreducible k-points) to 7 s (781 irreducible k-points) on 4 vCPUs, summing to 18 s.", "Together these used 60 vCPU-minutes."]}}